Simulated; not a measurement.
{"formula": "ZnFe2(SeO3)4", "space_group": "Pc", "property": "relaxed structure and formation energy", "method": {"name": "r²SCAN+U (U = 2.5 eV on Fe)", "program": "dft", "known_error": "On oxides and halides with a U in our tests, it missed measured formation enthalpies by 0.03 eV per atom and volumes by 1% on average. Its competing phases and elements may have used any of our builds. Put on one zero, their energies agreed within 0.13 meV per atom in nine of ten, but about one magnetic run in fifty ended in another state."}, "notes": ["A learned potential took the relaxation's first steps, and DFT finished it. No distortion of lower symmetry was looked for, except any that an order of spins or orbitals brings, so the crystal may be unstable against one.", "The hull is built from a list of measured and predicted phases of these elements, in the same method. Most of those were relaxed by a learned potential and then loosely by DFT, which in a few left the potential's cell as it was.", "The energies of the metals with a U, and of O₂, F₂ and Cl₂, each have a shift that is fitted to measured formation enthalpies.", "A label such as Fe1 counts that element's sites, in the structure's order.", "The formation energy is relative to hcp Zn, Fe's fitted energy, trigonal Se and O₂'s fitted energy.", "Our list of phases has no other structure of this formula, so none was compared.", "In our tests on oxides, the gap in r²SCAN with a U missed measured ones by 0.5 eV on average, and was about as often too wide as too narrow.", "r²SCAN+U can choose the wrong magnetic order, or give one to a crystal that really has none."], "values": {"formation_energy_eV_per_atom": -1.21, "energy_above_hull_meV_per_atom": 1, "band_gap_eV": 2.51, "gap_is_direct": false, "least_direct_gap_eV": 2.54, "density_g_per_cm3": 4.26, "volume_Å3_per_atom": 14.05, "magnetic_order": "antiferromagnetic", "kind_of_order_is_decided_in_this_method": true, "net_moment_μB_per_formula_unit": 0.0, "dimensions_of_bonding": 3, "is_polar": true, "nearest_neighbours_Å": {"Se–O": 1.67, "Fe–O": 1.95, "Zn–O": 1.99}, "neighbours": {"Zn": "5 O at 1.99 to 2.11 Å", "Fe1 and Fe2": "6 O at 1.95 to 2.16 Å [FeO₆ octahedron, uneven bonds, angles 74 to 103°]", "Se1, Se2, Se3 and Se4": "3 O at 1.67 to 1.75 Å [SeO₃ trigonal pyramid]", "O1, O2, O5, O6, O7, O8 and O9": "1 Se at 1.67 to 1.72 Å and 1 Fe at 1.95 to 2.01 Å (Se–O–Fe 117 to 145°)", "O3, O4, O10, O11 and O12": "1 Se at 1.72 to 1.75 Å, 1 Fe at 2.04 to 2.16 Å and 1 Zn at 1.99 to 2.11 Å"}, "shortest_distances_of_other_pairs_Å": {"Zn–Fe": 3.13}, "lowest_mixture_of_other_formulas": [{"formula": "Zn3Fe2(SeO3)6", "space_group": "P2_1/c", "share_of_atoms": 0.509, "formation_energy_eV_per_atom": -1.237, "structure_is_from": "the Materials Project"}, {"formula": "Fe2(SeO3)3", "space_group": "P6_3/m", "share_of_atoms": 0.491, "formation_energy_eV_per_atom": -1.183}], "energy_above_that_mixture_meV_per_atom": 1}, "structure": {"cell": {"a": 8.223, "b": 8.033, "c": 8.091, "beta": 92.26}, "sites": [["Zn", "2a", 0.0002, 0.0997, -0.0005], ["Fe", "2a", 0.1629, 0.2621, 0.4055], ["Fe", "2a", 0.6539, 0.2367, 0.8989], ["Se", "2a", 0.3408, 0.0685, 0.1081], ["Se", "2a", 0.4835, 0.4419, 0.5748], ["Se", "2a", 0.7485, 0.1798, 0.3203], ["Se", "2a", 0.9722, 0.4026, 0.7066], ["O", "2a", 0.046, 0.4688, 0.3573], ["O", "2a", 0.1431, 0.305, 0.6476], ["O", "2a", 0.175, 0.19, 0.165], ["O", "2a", 0.2235, 0.0169, 0.449], ["O", "2a", 0.3886, 0.3361, 0.4132], ["O", "2a", 0.4436, 0.215, 0.0086], ["O", "2a", 0.5855, 0.2795, 0.667], ["O", "2a", 0.6393, 0.008, 0.3497], ["O", "2a", 0.6405, 0.4711, 0.9713], ["O", "2a", 0.7981, 0.164, 0.1148], ["O", "2a", 0.8945, 0.2477, 0.8301], ["O", "2a", 0.9347, 0.1291, 0.4134]], "relaxed_in": "r²SCAN+U (U = 2.5 eV on Fe)", "before_relaxation": {"source": "a calculated one from the Materials Project", "space_group": "Pc", "cell": {"a": 8.337, "b": 8.189, "c": 8.193, "beta": 92.24}, "sites": [["Zn", "2a", 0, 0.1015, 0], ["Fe", "2a", 0.1629, 0.2606, 0.4059], ["Fe", "2a", 0.6546, 0.2399, 0.8994], ["Se", "2a", 0.3425, 0.0719, 0.1062], ["Se", "2a", 0.4831, 0.443, 0.5747], ["Se", "2a", 0.7486, 0.1755, 0.3226], ["Se", "2a", 0.9719, 0.4045, 0.7053], ["O", "2a", 0.0436, 0.4634, 0.3538], ["O", "2a", 0.1434, 0.3075, 0.6465], ["O", "2a", 0.1754, 0.1903, 0.1649], ["O", "2a", 0.2247, 0.0176, 0.4492], ["O", "2a", 0.3871, 0.3382, 0.4125], ["O", "2a", 0.4416, 0.2193, 0.004], ["O", "2a", 0.5845, 0.2811, 0.6681], ["O", "2a", 0.6405, 0.003, 0.3497], ["O", "2a", 0.6421, 0.4726, 0.9712], ["O", "2a", 0.7963, 0.1665, 0.1151], ["O", "2a", 0.8941, 0.2517, 0.8323], ["O", "2a", 0.9369, 0.1265, 0.4138]]}}, "notes_on_the_results": {"notes": ["Through its 5 O, Zn shares edges with 2 Fe and 1 Se, and corners with 1 Fe and 3 Se. Through its 6 O, Fe1 shares an edge with 1 Zn, and corners with 1 Zn and 6 Se. Through its 6 O, Fe2 shares an edge with 1 Zn, and corners with 6 Se. Through its 3 O, each Se shares an edge with 0 to 1 Zn, and corners with 0 to 2 Zn and 3 Fe.", "The relaxed crystal is itself among the listed phases, one from the Materials Project, and the Materials Project or the COD lists a sample in its space group.", "Occupations of the d shells' natural orbitals, out of 1 for each spin, with U = 2.5 eV on Fe: Fe1, majority 1.00 × 2, 0.99 × 3 and minority 0.25, 0.23, 0.11, 0.09, 0.07; Fe2, majority 1.00, 0.99 × 4 and minority 0.25, 0.22, 0.10 × 2, 0.08.", "The band gap is indirect, from a point near k = (0.05, 0, 0.23) to the zone-boundary point k = (0.5, 0, 0). The least direct gap lies at a point near k = (0.13, 0.04, 0.2). Here k is in the reciprocal axes of the conventional cell."]}, "run_times": {"relaxation_and_ground_state": ["The learned potential PET-OMat, first guess at the structure, which DFT may not use (38 atoms): 10 s on 4 vCPUs (Intel Xeon).", "r²SCAN+U single point, 25 runs: from 11 s (38 atoms, 3×3×3 k-mesh, light settings) to 1.7 min (38 atoms, 90 k-points, spin-polarised) on 16 vCPUs, summing to 14 min.", "r²SCAN+U relaxation (38 atoms, 3×3×3 k-mesh, spin-polarised, 7 steps): 78 s on 16 vCPUs (AMD EPYC).", "r²SCAN+U single point with band energies, 4 runs (38 atoms, 90 k-points, spin-polarised): from 2.1 min (bands at 24 k-points) to 3.1 min (bands at 80 k-points) on 16 vCPUs (AMD EPYC), summing to 9.5 min.", "Together these used 6.6 vCPU-hours."]}}